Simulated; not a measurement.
{"formula": "CsK2AlF6", "space_group": "P2_1/c", "property": "refractive index and optical absorption", "method": {"name": "r²SCAN by independent particles, moved to HSE06's gap, without excitons, local fields, phonons or spin–orbit coupling", "program": "dft", "known_error": "In our tests on 54 crystals with direct gaps over 1.2 eV, it missed the refractive index measured below the gap by 3% on average, while Abbe numbers were about a quarter too high, and absorption near the edge was often only half the measured."}, "notes": ["The onsets rest on HSE06's gap, which is too narrow in such halides, and leave out excitons, which lower a real edge and so take back part of that error. In our tests on five, that gap lay from 1.5 eV under the measured edge of absorption to 0.3 above it.", "The remaining notes are on the crystal's structure and ground state.", "The gap of a halide in r²SCAN is typically 25 to 35% too narrow, by our tests."], "values": {"refractive_index_at_long_wavelengths": 1.42, "electronic_permittivity": 2.0, "refractive_index_at_589_nm": 1.42, "birefringence_at_long_wavelengths": 0.005, "birefringence_at_589_nm": 0.005, "abbe_number": 110, "onset_of_direct_absorption_at_1_per_μm_eV": 8.79, "onset_above_band_gap_eV": 0.45, "onset_of_direct_absorption_at_10_per_μm_eV": 9.68, "direct_absorption_at_589_nm_per_μm": 0, "efficiency_of_an_ideal_solar_cell_0.5_μm_thick_by_direct_absorption_percent": 0.0}, "structure": {"cell": {"a": 6.111, "b": 6.649, "c": 10.4, "beta": 125}, "sites": [["Cs", "2a", 0, 0, 0], ["K", "4e", 0.2227, 0.0187, 0.729], ["Al", "2d", 0.5, 0, 0.5], ["F", "4e", 0.2398, 0.1478, 0.488], ["F", "4e", 0.2479, 0.6886, 0.8721], ["F", "4e", 0.4449, 0.1305, 0.3295]], "relaxed_in": "r²SCAN", "starting_structure": "a calculated one from the Alexandria database"}, "ground_state": {"method": "r²SCAN", "program": "dft", "energy_above_hull_meV_per_atom": 50, "magnetic_order": "none"}, "notes_on_the_results": {"notes": ["Every transition is moved up by 1.31 eV, which makes the least direct gap 8.40 eV, as in HSE06. The band gap in HSE06 is 8.34 eV, and without phonons nothing is absorbed between the two.", "The transition across r²SCAN's least direct gap, at Γ, is forbidden or nearly so: its Kane energy 2|p|²/m is under 0.01 eV. The first transition at that point whose mean Kane energy is 1 eV or more lies 0.36 eV higher.", "Direct absorption that is under 1 per μm, but can still matter in a thick piece, begins at the least direct gap of 8.40 eV.", "Some polarisation reaches 1 per μm at 8.74 eV, and at 8.84 eV all of them do, a spread of 0.10 eV. The first polarisation lies nearly perpendicular to the ab plane and the last along a, 84° apart.", "Up to 15 eV, the mean ε₂, smoothed by 0.1 eV, has peaks of 1.5 at 12.2 eV and 1.5 at 14.5 eV."]}, "run_times": {"this_property": ["HSE06 single point with band energies (20 atoms, 18 k-points, bands at 6 k-points): 19 s on 16 vCPUs (Intel Xeon).", "r²SCAN single point with independent-particle optics (20 atoms, 54 k-points, 152 bands, k·p interpolation between the k-points): 2.2 min on 4 vCPUs (Intel Xeon).", "r²SCAN single point with independent-particle optics (20 atoms, 54 k-points, 1 k-point for the optics, 51 empty bands): 40 s on 4 vCPUs (Intel Xeon).", "Together these used 17 vCPU-minutes."]}}